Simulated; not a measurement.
{"formula": "YVO4", "space_group": "I4_1/amd", "property": "the optical frequencies, with the atoms that move in each", "method": {"name": "lattice dynamics at Γ, starting from the crystal as relaxed in r²SCAN0", "program": "our DFT code", "run_in": "r²SCAN0", "as_run": ["Our DFT code calculated the vibrations at Γ by perturbation theory in r²SCAN0, for the relaxed crystal. The force constants come from a coarser k-mesh than usual, and are corrected by the change that r²SCAN shows between the two."], "in_general": "The harmonic frequencies at the zone centre of the primitive cell are calculated in the ground state's own method and magnetic order, for a metal or an insulator. They leave out the longitudinal shift, anharmonicity and the rest of the zone, so they can't show that a crystal is stable. Against 15 or more crystals' measurements, r²SCAN's and HSE06's highest frequency was typically 2 or 3% off, more if soft. Our DFT code gives the force constants, or VASP the forces on displaced atoms, from which our own scripts take them. The scripts impose the crystal's symmetry and the acoustic sum rule, and find the modes."}, "notes": ["Our DFT code calculated the vibrations at Γ by perturbation theory in r²SCAN0, for the relaxed crystal. The force constants come from a coarser k-mesh than usual, and are corrected by the change that r²SCAN shows between the two."], "structure": {"origin_choice": 2, "cell": {"a": 7.088, "c": 6.253}, "sites": [["Y", "4a", 0, 0.75, 0.125], ["V", "4b", 0, 0.25, 0.375], ["O", "16h", 0, 0.0669, 0.2023]], "relaxed_in": "r²SCAN0", "starting_structure": "a measured one from the Crystallography Open Database"}, "values": {"lowest_optical_vibration_at_Γ_in_cm⁻¹": 99, "highest_vibration_at_Γ_without_the_longitudinal_shift_in_cm⁻¹": 960}, "notes_on_the_results": {"notes": ["Optical vibrations at Γ in cm⁻¹, each with the element that has the largest share of its kinetic energy: 99 (100% O), 142 (×2, 45% Y), 163 (85% Y), 170 (×2, 71% O), 190 (100% O), 204 (×2, 40% Y), 239 (52% Y), 264 (×2, 47% O), 272 (×2, 84% O), 272 (49% O), 279 (100% O), 325 (×2, 81% O), 367 (100% O), 398 (100% O), 409 (×2, 87% O), 470 (66% O), 474 (100% O), 510 (79% O), 818 (×2, 67% O), 846 (60% O), 853 (67% O), 878 (×2, 70% O), 943 (100% O), 960 (100% O). In a polar crystal these are the transverse frequencies.", "Each element's frequency in cm⁻¹, if one of its atoms moved in every primitive cell, all in step, with the other atoms held, as a root mean square over sites and directions: Y 190, V 537 and O 520. The root mean square of all the frequencies at Γ, with the three acoustic ones as zero, is 484 cm⁻¹."]}, "run_times": {"this_calculation": ["Our DFT code, r²SCAN0 DFPT Γ-point phonons with their ground state (12 atoms, 45 k-points): 6.1 min on 16 vCPUs (AMD EPYC).", "Our DFT code, r²SCAN DFPT Γ-point phonons with their ground state, 2 runs (12 atoms): 31 s (45 k-points) and 57 s (4×4×4 k-mesh) on 16 vCPUs (AMD EPYC).", "Together these used 2.0 vCPU-hours."]}}